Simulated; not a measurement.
{"formula": "MnCo3Ga4", "space_group": "P4/mmm", "property": "electric field gradients and quadrupole couplings", "method": {"name": "r²SCAN", "program": "dft", "known_error": "In our tests on 74 crystals, none a known magnet or with a U, 83 quadrupole couplings lay typically 10% from the measured ones, but small ones can be far off, and in four salts with nearly degenerate d orbitals Fe's Mössbauer splittings were mostly 1.6 to 3 times too large."}, "notes": ["The gradients are for atoms at rest. Vzz is the tensor's principal value of largest size. A coupling is the size of eQVzz/h, for the isotope's tabulated quadrupole moment Q (Stone, IAEA, INDC(NDS)-0833, 2021). A site's number counts its element's sites in the structure's order.", "The gradients are those of the magnetic state, whose order, uneven filling of the orbitals or slight distortion can give a site a gradient or an asymmetry that the structure's symmetry forbids. Where it makes a site's atoms differ, the largest is given. An NQR line leaves out the hyperfine field of that order, which would split it.", "The remaining notes are on the crystal's structure and ground state.", "r²SCAN puts the magnetic metals Cr, Fe and Co too low in energy beside many of their compounds, so one that has been made can seem unstable, most of all where that element is among its competing phases.", "r²SCAN can give a metal moments that are too large, or that the real one lacks, and can choose the wrong order."], "caution": "Some of these results are doubtful; see the notes after them.", "structure": {"cell": {"a": 2.887, "c": 11.696}, "sites": [["Mn", "1a", 0, 0, 0], ["Co", "1b", 0, 0, 0.5], ["Co", "2g", 0, 0, 0.2593], ["Ga", "2h", 0.5, 0.5, 0.1417], ["Ga", "2h", 0.5, 0.5, 0.3801]], "relaxed_in": "r²SCAN", "starting_structure": "a calculated one from the Alexandria database"}, "values": {"sites": {"Mn": {"Vzz_1e21_V_per_m2": 2.8, "asymmetry": 0.0, "isotope": "55Mn", "quadrupole_coupling_size_MHz": 22.4, "highest_NQR_line_MHz": 6.71}, "Co1": {"Vzz_1e21_V_per_m2": -1.61, "asymmetry": 0.0, "isotope": "59Co", "quadrupole_coupling_size_MHz": 16.4, "highest_NQR_line_MHz": 3.51}, "Co2": {"Vzz_1e21_V_per_m2": -0.08, "asymmetry": 0.0, "isotope": "59Co", "quadrupole_coupling_size_MHz": 0.827, "highest_NQR_line_MHz": 0.177}, "Ga1": {"Vzz_1e21_V_per_m2": -0.1, "asymmetry": 0.0, "Vzz_axis": "along c", "isotope": "69Ga", "quadrupole_coupling_size_MHz": 0.424, "highest_NQR_line_MHz": 0.212}, "Ga2": {"Vzz_1e21_V_per_m2": 0.69, "asymmetry": 0.0, "Vzz_axis": "along c", "isotope": "69Ga", "quadrupole_coupling_size_MHz": 2.87, "highest_NQR_line_MHz": 1.43}}}, "ground_state": {"method": "r²SCAN", "program": "dft", "energy_above_hull_meV_per_atom": 39, "magnetic_order": "ferrimagnetic"}, "notes_on_the_results": {"notes": ["By Löwdin's projections, Ga1's p orbital along the axis of Vzz holds 0.85 electrons, and the two across it 0.83 each on average; Ga2's p orbital along the axis of Vzz holds 0.79 electrons, and the two across it 0.82 each on average. These counts move charge from anions to cations, so they compare only between sites with like neighbours, and to about 0.03 electron. In our tests an imbalance of under 0.2 electron followed the gradient poorly.", "At Mn, Co1 and Co2, a coarser mesh of k-points may change the gradient by up to a quarter, or by 0.04 × 10²¹ V/m² where it is small."]}, "run_times": {"this_property": ["r²SCAN single point with electric field gradients, 2 runs (8 atoms, spin-polarised): 39 s (1,936 k-points) and 50 s (3,920 k-points) on 16 vCPUs (AMD EPYC).", "r²SCAN single point (8 atoms, 1,024 k-points, spin-polarised): 2.1 min on 4 vCPUs (AMD EPYC).", "Together these used 32 vCPU-minutes."]}}